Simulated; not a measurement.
{"formula": "CaReN3", "space_group": "C2/c", "property": "refractive index and optical absorption", "method": {"name": "r²SCAN by independent particles, moved to HSE06's gap, without excitons, local fields, phonons or spin–orbit coupling", "program": "dft", "known_error": "In our tests on 54 crystals with direct gaps over 1.2 eV, it missed the refractive index measured below the gap by 3% on average, while Abbe numbers were about a quarter too high, and absorption near the edge was often only half the measured."}, "notes": ["If p, d or f levels of Re form a band edge, spin–orbit coupling mixes them, which can brighten a weak or forbidden transition, though not one that parity forbids, and can shrink the spread between polarisations.", "The onsets share the error of HSE06's gap. In our tests on 150 semiconductors to which it gave 1 to 4 eV, HSE06 missed the measured gap by 0.3 eV on average, and was up to about 1 eV too narrow in ionic ones.", "Coordinates of k are in the reciprocal axes of the conventional cell.", "The remaining notes are on the crystal's structure and ground state.", "The gap in r²SCAN is typically 20 to 30% too narrow, by our tests."], "caution": "Some of these results are doubtful; see the notes after them.", "values": {"refractive_index_at_long_wavelengths": 2.53, "electronic_permittivity": 6.43, "refractive_index_at_589_nm": 2.76, "refractive_index_at_589_nm_by_polarisation": {"at 6° from a": 2.67, "along b": 2.68, "nearly perpendicular to the ab plane": 2.92}, "birefringence_at_long_wavelengths": 0.125, "birefringence_at_589_nm": 0.253, "abbe_number": 7.3, "onset_of_direct_absorption_at_1_per_μm_eV": 2.98, "onset_above_band_gap_eV": 0.15, "onset_of_direct_absorption_at_10_per_μm_eV": 3.1, "direct_absorption_at_589_nm_per_μm": 0, "efficiency_of_an_ideal_solar_cell_0.5_μm_thick_by_direct_absorption_percent": 4.6}, "structure": {"cell": {"a": 10.902, "b": 9.774, "c": 6.191, "beta": 110.21}, "sites": [["Ca", "4e", 0, 0.0865, 0.25], ["Ca", "4e", 0, 0.6994, 0.25], ["Re", "8f", 0.2095, 0.4109, 0.2347], ["N", "8f", 0.1193, 0.1087, 0.6608], ["N", "8f", 0.1358, 0.2524, 0.1654], ["N", "8f", 0.1494, 0.4958, 0.4544]], "relaxed_in": "r²SCAN", "starting_structure": "a calculated one from the Materials Project"}, "ground_state": {"method": "r²SCAN", "program": "dft", "energy_above_hull_meV_per_atom": 0, "magnetic_order": "none"}, "notes_on_the_results": {"notes": ["Every transition is moved up by 0.65 eV, which makes the least direct gap 2.96 eV, as in HSE06. The band gap in HSE06 is 2.84 eV, and without phonons nothing is absorbed between the two.", "The transition across r²SCAN's least direct gap, at a point near k = (0.17, 0, −0.29), is weak: its Kane energy 2|p|²/m is 0.09 eV, as a mean over polarisations. The first transition at that point whose mean Kane energy is 1 eV or more lies 0.62 eV higher.", "Some polarisation reaches 1 per μm at 2.96 eV, and at 3.09 eV all of them do, a spread of 0.13 eV. The first polarisation lies along b and the last at 5° from a, 90° apart.", "Up to 10 eV, the mean ε₂, smoothed by 0.1 eV, has peaks of 8.9 at 3.3 eV, 9.4 at 4.7 eV, 5.5 at 5.7 eV and 5.5 at 7.6 eV.", "Sunlight (AM1.5G) offers 2.8 mA/cm² above the band gap of 2.84 eV, of which a film 500 nm thick on a mirror, with no reflection at its front, absorbs 2.0 by direct transitions. With only the radiative loss of a perfect absorber with that gap, a film's efficiency would be 4.6%.", "Spin–orbit coupling, which is left out, narrows the least direct gap by 0.06 eV, and may move the onsets by as much."]}, "run_times": {"this_property": ["HSE06 single point with band energies (20 atoms, 36 k-points, bands at 6 k-points): 31 s on 16 vCPUs (AMD EPYC).", "r²SCAN single point with independent-particle optics (20 atoms, 60 k-points, 30-point k-mesh for the optics, 185 bands, k·p interpolation between the k-points): 2.9 min on 4 vCPUs (Intel Xeon).", "r²SCAN single point with independent-particle optics (20 atoms, 60 k-points, 1 k-point for the optics, 70 empty bands): 69 s on 4 vCPUs (Intel Xeon).", "Together these used 24 vCPU-minutes."]}}